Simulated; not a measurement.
{"formula": "BaV2O6·H2O", "space_group": "P2_12_12_1", "property": "relaxed structure and ground state", "method": {"name": "AM05", "program": "VASP 6.6.1", "in_general": "The crystal is relaxed with density functional theory in VASP, a plane-wave PAW code, using AM05, a GGA functional, with spin. DFT starts from a learned potential's guess (PET-MAD or PET-OMat) where that lies near the starting structure, and from the starting structure too where the guess goes far. A few collinear magnetic orders are tried wherever a moment survives, and the relaxation keeps the starting symmetry unless such an order lowers it. All this is at 0 K, for perfectly ordered crystals, without zero-point energy, spin–orbit coupling, a Hubbard U or long-range dispersion forces. VASP gives the energies, forces and stresses, and our own optimiser moves the atoms and the cell, with the stress corrected for the finite cutoff."}, "structure": {"cell": {"a": 7.383, "b": 8.987, "c": 10.12}, "sites": [["Ba", "4a", 0.2223, 0.1152, 0.4691], ["V", "4a", 0.021, 0.7768, 0.6769], ["V", "4a", 0.2025, 0.5043, 0.4841], ["O", "4a", 0.0005, 0.2411, 0.6642], ["O", "4a", 0.0526, 0.604, 0.5907], ["O", "4a", 0.0725, 0.3889, 0.3968], ["O", "4a", 0.0919, 0.8719, 0.3429], ["O", "4a", 0.1555, 0.6014, 0.065], ["O", "4a", 0.1828, 0.3674, 0.8792], ["O", "4a", 0.1952, 0.8877, 0.6613], ["H", "4a", 0.0231, 0.8808, 0.259], ["H", "4a", 0.1541, 0.7751, 0.3404]], "relaxed_in": "AM05", "starting_structure": "one from the Crystallography Open Database (Avtamonova et al., Izvestiya Akademii Nauk SSSR, Neorganicheskie Materialy, 1988), to which we added H by geometry", "before_relaxation": {"space_group": "P2_12_12_1", "cell": {"a": 7.412, "b": 9.011, "c": 9.741}, "sites": [["Ba", "4a", 0.2448, 0.0999, 0.4794], ["V", "4a", 0.0343, 0.7667, 0.6771], ["V", "4a", 0.2296, 0.4954, 0.4953], ["O", "4a", 0.0089, 0.2387, 0.6584], ["O", "4a", 0.054, 0.5894, 0.5916], ["O", "4a", 0.118, 0.3785, 0.396], ["O", "4a", 0.125, 0.861, 0.321], ["O", "4a", 0.1341, 0.6052, 0.0925], ["O", "4a", 0.144, 0.3736, 0.8959], ["O", "4a", 0.2213, 0.8639, 0.6709], ["H", "4a", 0.0615, 0.8351, 0.2348], ["H", "4a", 0.1735, 0.7696, 0.3637]]}}, "values": {"volume_Å3_per_atom": 13.99, "density_g_per_cm3": 3.49, "band_gap_eV": 3.13, "least_direct_gap_eV": 3.2, "magnetic_order": "none"}, "notes_on_the_results": {"notes": ["Relaxed BaV₂O₆·H₂O: space group P2_12_12_1, 48 atoms in the primitive cell, 13.99 Å³ per atom, 3.49 g/cm³", "Neighbours: Ba has 10 O at 2.71 to 3.19 Å. V1 and V2 have 4 O at 1.63 to 1.80 Å [VO₄ tetrahedron, uneven bonds, angles 106 to 113°]. O1, O3 and O5 have 1 V at 1.63 to 1.67 Å and 2 Ba at 2.78 to 2.92 Å. O2 has 2 V at 1.79 and 1.80 Å (144° apart) and 1 Ba at 3.19 Å. O4 has 2 H at 0.98 and 0.99 Å (107° apart) and 1 Ba at 2.71 Å. O6 has 2 V at 1.78 and 1.80 Å (151° apart). O7 has 1 V at 1.63 Å and 2 Ba at 2.83 and 3.17 Å. H1 has 1 O at 0.99 Å, and faces 1 O at 1.73 Å (O–H···O 173°). H2 has 1 O at 0.98 Å, and faces 1 O at 1.80 Å (O–H···O 159°). The shortest V–V distance is 3.41 Å and Ba–V 3.50 Å.", "DFT ends in this structure both from the starting structure and from a learned potential's guess.", "Elemental O couldn't be calculated in AM05, so there is no formation energy.", "Magnetism: no moments survive from a start with parallel spins.", "Band gap (AM05): 3.13 eV, indirect, from Γ to the zone-boundary point k = (0.5, 0.5, 0). The least direct gap is 3.20 eV, at Γ. Here k is in the reciprocal axes of the conventional cell."]}, "run_times": {"this_calculation": ["The learned potential PET-OMat, first guess at the structure, which DFT may not use (48 atoms): 13 s on 4 vCPUs (Intel Xeon).", "VASP, AM05 single point, 3 runs (48 atoms): from 4.9 min (8 k-points, spin-polarised, light settings) to 10 min (36 k-points) on 32 vCPUs, summing to 22 min.", "The learned potential PET-OMat, finite-difference Hessian to precondition DFT's relaxation, 2 runs (48 atoms): 14 to 16 s each on 4 vCPUs (Intel Xeon).", "VASP, AM05 relaxation, 2 runs (48 atoms, 8 k-points): 61 min (8 steps) and 2.9 h (14 steps) on 32 vCPUs.", "VASP, AM05 single point with band energies (48 atoms, 3×3×3 k-mesh, bands at 54 k-points): 29 min on 32 vCPUs (AMD EPYC).", "Together these used 154 vCPU-hours."]}}